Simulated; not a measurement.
{"formula": "Na2NiOsO6", "space_group": "P2_1/c", "property": "Mössbauer parameters", "of": {"nucleus": "189Os"}, "method": {"name": "r²SCAN", "program": "dft", "known_error": "These runs use the DFT code's usual PAW data, as the ground state did."}, "notes": ["The parameters are for atoms at rest. Velocities are for the γ ray of 36.2 keV. They are calculated without the U, on the structure and in the magnetic order that r²SCAN+U gave. The coupling is eQVzz, for the ground level's tabulated quadrupole moment Q of +860 mb (Stone, IAEA, INDC(NDS)-0833, 2021).", "The hyperfine field rests on the calculated magnetic order, leaves out its orbital and dipolar parts, which can be as large, and isn't given as a value. It has hardly been tested at this nucleus, and may be several times off.", "The isomer shift is against a source of ¹⁸⁹Ir, from the density at the nucleus by a straight line that is fitted to the measured shifts of 5 sites. So few sites, none of them in an alloy, make the known error itself unsure, and three of them are complex ions, which we calculated in salts of our own choice. We haven't compared this nucleus's calculated couplings with measured ones.", "Spin–orbit coupling is left out, which can move the gradients at and beside Os. In our tests it moved some heavy elements' by next to nothing, and Bi's in Bi₂Se₃ by over half.", "The gradients are those of the magnetic state, whose order, uneven filling of the orbitals or slight distortion can give a site a gradient or an asymmetry that the structure's symmetry forbids.", "The remaining notes are on the crystal's structure and ground state.", "In our tests on oxides of divalent Mn or Ni, the gap in r²SCAN with a U was mostly too narrow, by up to 1.8 eV.", "With spin–orbit coupling a gap in r²SCAN+U is usually too narrow, so it needn't be nearer the real one than the gap without.", "r²SCAN+U can choose the wrong magnetic order, or give one to a crystal that really has none."], "caution": "The crystal's structure or ground state is in some doubt; see the notes after the results.", "values": {"sites": {"Os": {"isomer_shift_mm_per_s": -2.48, "quadrupole_coupling_mm_per_s": 0.59, "Vzz_1e21_V_per_m2": 0.83, "asymmetry": 0.37, "Vzz_axis": "at 28° to its shortest bond (to O)", "contact_hyperfine_field_T": null}}}, "structure": {"cell": {"a": 5.304, "b": 5.389, "c": 9.231, "beta": 125.03}, "sites": [["Na", "4e", 0.2405, 0.0409, 0.7493], ["Ni", "2a", 0, 0, 0], ["Os", "2d", 0.5, 0, 0.5], ["O", "4e", 0.1817, 0.1962, 0.4621], ["O", "4e", 0.2671, 0.72, 0.46], ["O", "4e", 0.3385, 0.0163, 0.2621]], "relaxed_in": "r²SCAN+U (U = 2.4 eV on Ni)", "starting_structure": "a calculated one from the Open Quantum Materials Database"}, "ground_state": {"method": "r²SCAN+U", "program": "dft", "energy_above_hull_meV_per_atom": 8, "magnetic_order": "antiferromagnetic"}, "notes_on_the_results": {"notes": ["At Os the calculation gives a contact hyperfine field of zero.", "By Löwdin's projections in the DFT code, Os's d orbitals hold 5.42 electrons, and dxy + dx²−y² − (dxz + dyz)/2 − dz² is 0.00, with z along the axis of Vzz. These counts move charge from anions to cations, so they compare only between sites with like neighbours, and to about 0.03 electron. A positive imbalance makes Vzz more positive, but uneven p orbitals, which aren't counted, often outweigh it.", "The remaining notes are on the crystal's structure and ground state.", "The ground state's band edges weren't searched for again with spin–orbit coupling, so its gap with that may be too wide."]}, "run_times": {"this_property": ["r²SCAN single point with electric field gradients (40 atoms, 96 k-points, spin-polarised): 2.2 min on 16 vCPUs (Intel Xeon).", "r²SCAN single point, 2 runs (40 atoms, spin-polarised): 17 s (24 k-points) and 32 s (96 k-points) on 16 vCPUs (Intel Xeon).", "r²SCAN single point (40 atoms, 96 k-points, spin-polarised): 53 s on 16 vCPUs (Intel Xeon).", "Together these used 62 vCPU-minutes."]}}